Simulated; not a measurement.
{"formula": "Y5BTe2", "space_group": "Pbam", "property": "magnetic ground state among collinear orders", "method": {"name": "r²SCAN+rVV10", "program": "dft", "known_error": "On metals with no moment on V to Ni or in an f shell in our tests, it told rightly whether a magnet has a net moment or is an antiferromagnet in 4 of 7, gave moments to 7 of 18 that have no magnetic order, and made weak magnets' moments several times too large. Its competing phases and elements may have used any of our builds. Put on one zero, their energies agreed within 0.13 meV per atom in nine of ten, but about one magnetic run in fifty ended in another state."}, "notes": ["The moments are spins alone, and a site's is that within a sphere whose radius is about 0.4 of its atom's shortest bond.", "A label such as Y1 counts that element's sites, in the structure's order.", "The values with spin–orbit coupling rest on a further run, with no atom moved and the spins started along c. All the others leave it out.", "r²SCAN+rVV10 can give a metal moments that are too large, or that the real one lacks, and can choose the wrong order."], "caution": "Some of these results are doubtful; see the notes after them.", "structure": {"cell": {"a": 9.204, "b": 11.634, "c": 3.943}, "sites": [["Y", "2a", 0, 0, 0], ["Y", "4g", 0.0959, 0.2925, 0], ["Y", "4h", 0.1737, 0.5509, 0.5], ["B", "2c", 0, 0.5, 0], ["Te", "4h", 0.1397, 0.8187, 0.5]], "relaxed_in": "r²SCAN+rVV10", "starting_structure": "a calculated one from the Alexandria database"}, "values": {"magnetic_order": "ferromagnetic", "kind_of_order_is_decided_in_this_method": false, "net_moment_μB_per_formula_unit": 0.94, "magnetisation_T": 0.052, "site_moments_μB": {"Y1": 0.21, "Y2": 0.06, "B": -0.04}, "spin_polarisation_at_fermi_level_percent": -5, "with_spin_orbit": {"sizes_of_spin_moments_μB": {"Y": {"from": 0.03, "to": 0.21}}, "net_spin_moment_μB_per_formula_unit": 0.99}, "without_it_on_the_same_k_points": {"sizes_of_spin_moments_μB": {"Y": {"from": 0.03, "to": 0.21}}, "net_spin_moment_μB_per_formula_unit": 0.99}, "list_of_orders": [{"order": "parallel spins", "energy_meV_per_magnetic_atom": 0}, {"order": "spins opposed in half of the Y1–Y1 pairs at 3.94 Å and none at 7.42 Å", "energy_meV_per_magnetic_atom": 1.7}, {"order": "spins opposed in none of the Y1–Y1 pairs at 3.94 Å and all at 7.42 Å", "energy_meV_per_magnetic_atom": 7.2}, {"order": "spins opposed in none of the Y1–Y1 pairs at 3.94 Å and half at 7.42 Å", "energy_meV_per_magnetic_atom": 10.3}, {"order": "spins opposed in all of the Y1–Y1 pairs at 3.94 Å and all at 7.42 Å", "energy_meV_per_magnetic_atom": 15.1}]}, "ground_state": {"method": "r²SCAN+rVV10", "program": "dft", "energy_above_hull_meV_per_atom": 60}, "notes_on_the_results": {"notes": ["By their coarse meshes of k-points, the list's energies can be several meV off.", "The polarisation is averaged over about 0.1 eV, and is negative since it favours the minority spin.", "The magnetic order is undecided, since the lowest states are too close to rank with confidence. One of them has opposed spins and no net moment, and the values are for another.", "This is the lowest state found from eight collinear starts. The list's distances and energies, per magnetic atom, are from rougher runs with fewer k-points, on the structure relaxed from parallel spins. With the full k-points, and relaxed only where that promised a gain, the best other state of short period (spins opposed in none of the pairs at 3.94 Å and all at 7.42 Å) lies 5.4 meV per magnetic atom higher. Most of the moment lies outside the spheres of the atoms that count as magnetic, so these energies aren't couplings between those atoms' spins. An order that turns over less often, as with two layers up and two down, or unevenly, as with one spin in four, lies closer to parallel spins, at +2.5 meV per magnetic atom with the full k-points, but isn't counted as the best other state. The list leaves out further states, from +16.0 up. The atoms that count as magnetic here are 1/5 of the Y."]}}